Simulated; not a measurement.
{"property": "energy of a planar fault", "host": "InN", "host_structure": "wurtzite", "fault": "I1 stacking fault on (0 0 0 1)", "series": ["The I1 stacking fault on (0 0 0 1) in wurtzite crystals", "Planar faults in wurtzite InN"], "definition": "The energy is the excess over the perfect crystal, for each unit of the fault's area.", "method": "r²SCAN, with plane waves and PAW, in a periodic cell of 34 atoms with no vacuum, and one fault in its 49 Å. The stacking defines the structure, so none was searched for. The atoms and the cell relaxed along the normal, keeping the threefold symmetry. The plane waves faded out smoothly about a cutoff of 510 eV, with Gaussian smearing of 0.01 eV, and energies are taken to zero width. It was relaxed on 8×8×1 (generalised) k-points, and its energy is on 13×13×1 (generalised). The DFT code's search for lower electronic states ran on each final structure, and included magnetic ones. HSE06, PBEsol and LDA repeated it as single points on r²SCAN's structures, at 480, 480 and 480 eV. The structures were scaled by 0.998 for PBEsol and 0.988 for LDA, which brings the pure host to that functional's own volume. HSE06 took the coarser mesh, and its energies add r²SCAN's change from that to the finer one. TASK gave band edges alone. There is no spin–orbit coupling, and no vibration or temperature. Neighbours are listed out to 2.64 Å, or to 1.22 times the nearest one's distance if that is more.", "known_errors": "Against measured intrinsic, I2 and single Shockley faults in 20 semiconductors, the median error was 10% (6 mJ/m²) in r²SCAN, 11% in HSE06, 18% in PBEsol and 29% in LDA. r²SCAN missed by a factor of 1.7 to 4.6 in ZnO, where it was low, and in GaN, InN, BeO, ZnS and ZnSe, where it was high. Other stackings' energies weren't checked. Cells half as long again moved 14 faults' energies by 1.2 mJ/m² (0.5%) on average, and at most by 9 (2.5%).", "fault_energy_mJ_per_m2": {"r2SCAN": 42.0, "HSE06": 50.7, "PBEsol": 34.4, "LDA": 34.3}, "agreement": "The methods agree on the sign. They span 16.4, or 41% of their mean size.", "band_edges": {"about": "These are one-electron levels of the repeated cell, with no exciton. Each shift is from the perfect crystal's edge, aligned by the atoms' potentials midway between faults, and a narrowing over the gap means that the bands overlap. r²SCAN looked for the edges at the crystal's valleys and along lines of the plane's zone, and the other functionals took its best k-points, which are in the cell's first two reciprocal vectors. A share is a level's within 5 Å of a fault's middle, where 24% of the atoms lie. A level that the fault binds weakly or repels depends on the faults' spacing, and on the field that their steps of potential leave between them. A shift away from the gap comes from the repetition, and a lone fault has none. Against 12 measured falls of an exciton's energy at stacking faults, HSE06's narrowing had a median error of 23% (0.03 eV). It was within 15% for six of seven faults in 4H-SiC and 78% too large for the (4,1) fault, and 31 to 52% too small in GaN, ZnO and GaAs. Other boundaries' levels weren't checked. Cells half as long again moved five narrowings by 0.02 eV (14%) on average, and more than doubled 3C-SiC's, which is polar.", "HSE06": {"perfect_gap_eV": 0.679, "narrowing_eV": 0.032, "last_filled_level": {"shift_eV": 0.017, "share_near_a_fault": 0.29, "k_in_the_plane": [0.0, 0.0]}, "first_empty_level": {"shift_eV": -0.015, "share_near_a_fault": 0.26, "k_in_the_plane": [0.0, 0.0]}}, "r2SCAN": {"perfect_gap_eV": 0.08, "narrowing_eV": 0.025, "last_filled_level": {"shift_eV": 0.014, "share_near_a_fault": 0.28, "k_in_the_plane": [0.0, 0.0]}, "first_empty_level": {"shift_eV": -0.011, "share_near_a_fault": 0.25, "k_in_the_plane": [0.0, 0.0]}}, "TASK": {"perfect_gap_eV": 0.598, "narrowing_eV": 0.036, "last_filled_level": {"shift_eV": 0.019, "share_near_a_fault": 0.28, "k_in_the_plane": [0.0, 0.0]}, "first_empty_level": {"shift_eV": -0.017, "share_near_a_fault": 0.26, "k_in_the_plane": [0.0, 0.0]}}, "agreement_on_the_narrowing": "The methods agree on the sign. They span 0.011, or 35% of their mean size."}, "rise_in_an_electron's_potential_energy_across_the_fault_towards_the_cation_face_eV": {"r2SCAN": -0.099, "HSE06": -0.118, "PBEsol": -0.085, "LDA": -0.087}, "at_the_fault_r2SCAN": {"energy_for_each_cell_of_the_plane_meV": 28.6, "area_of_that_cell_ang2": 10.9, "on_the_coarser_mesh_mJ_per_m2": 42.3, "expansion_along_the_normal_ang": 0.02, "before_relaxing_mJ_per_m2": 42.8, "layers_by_cubic_or_hexagonal_stacking": "hhhhhhhhchhhhhhhh", "nearest_inequivalent_atoms": [{"element": "N", "height_ang": -4.65, "stacking": "hexagonal", "neighbours_ang": "3 In at 2.162, 1 In at 2.170", "bader_charge_e": -1.55}, {"element": "In", "height_ang": -3.95, "stacking": "hexagonal", "neighbours_ang": "3 N at 2.162, 1 N at 2.170", "bader_charge_e": 1.55}, {"element": "N", "height_ang": -1.78, "stacking": "hexagonal", "neighbours_ang": "3 In at 2.163, 1 In at 2.170", "bader_charge_e": -1.54}, {"element": "In", "height_ang": -1.09, "stacking": "cubic", "neighbours_ang": "3 N at 2.163, 1 N at 2.177", "bader_charge_e": 1.55}, {"element": "N", "height_ang": 1.09, "stacking": "cubic", "neighbours_ang": "3 In at 2.164, 1 In at 2.177", "bader_charge_e": -1.54}, {"element": "In", "height_ang": 1.78, "stacking": "hexagonal", "neighbours_ang": "3 N at 2.164, 1 N at 2.170", "bader_charge_e": 1.54}, {"element": "N", "height_ang": 3.95, "stacking": "hexagonal", "neighbours_ang": "3 In at 2.162, 1 In at 2.170", "bader_charge_e": -1.55}, {"element": "In", "height_ang": 4.65, "stacking": "hexagonal", "neighbours_ang": "3 N at 2.162, 1 N at 2.170", "bader_charge_e": 1.55}]}, "perfect_crystal_r2SCAN": {"space_group": "P6_3mc (186)", "unstrained_cell_to_which_the_indices_refer": {"a_ang": 3.548, "b_ang": 3.548, "c_ang": 5.722, "alpha": 90.0, "beta": 90.0, "gamma": 120.0}, "bulk_modulus_at_fixed_shape_and_sites_GPa": 140, "unstrained_gap_eV": 0.08, "atoms": [{"element": "N", "neighbours_ang": "3 In at 2.161, 1 In at 2.171", "bader_charge_e": -1.55}, {"element": "In", "neighbours_ang": "3 N at 2.161, 1 N at 2.171", "bader_charge_e": 1.55}]}, "structure_r2SCAN": {"space_group": "R3m (160)", "cell_ang": [[3.548, 0.0, 0.0], [1.774, 3.072, 0.0], [-1.774, 1.024, 48.657]], "atoms_ang": ["In 0.000 0.000 -0.010", "N 1.774 3.072 2.161", "In 3.548 2.048 2.852", "N 3.548 2.048 5.022", "In 1.774 3.072 5.713", "N 1.774 3.072 7.883", "In 3.548 2.048 8.574", "N 3.548 2.048 10.744", "In 1.774 3.072 11.435", "N 1.774 3.072 13.606", "In 3.548 2.048 14.297", "N 3.548 2.048 16.467", "In 1.774 3.072 17.158", "N 1.774 3.072 19.328", "In 3.548 2.048 20.020", "N 3.548 2.048 22.189", "In 1.774 3.072 22.884", "N 1.774 3.072 25.060", "In 1.774 1.024 25.758", "N 1.774 1.024 27.928", "In 1.774 3.072 28.619", "N 1.774 3.072 30.789", "In 1.774 1.024 31.480", "N 1.774 1.024 33.650", "In 1.774 3.072 34.342", "N 1.774 3.072 36.512", "In 1.774 1.024 37.203", "N 1.774 1.024 39.373", "In 1.774 3.072 40.064", "N 1.774 3.072 42.234", "In 1.774 1.024 42.925", "N 1.774 1.024 45.096", "In 1.774 3.072 45.786", "N 1.774 3.072 47.957"]}, "run_times": ["r²SCAN relaxation of the perfect crystal, in the DFT code (4 atoms): 14 s on 8 vCPUs (AMD EPYC).", "r²SCAN relaxation of a fault, with single points of it and of the perfect crystal, in the DFT code (34 atoms): 239 s on 16 vCPUs (AMD EPYC).", "HSE06 single points on r²SCAN's structures, in the DFT code (34 atoms): 1,069 s on 16 vCPUs (Intel Xeon).", "PBEsol search for the perfect crystal's volume, in the DFT code (4 atoms): 5 s on 8 vCPUs (AMD EPYC).", "PBEsol single points on r²SCAN's structures, in the DFT code (34 atoms): 112 s on 16 vCPUs (AMD EPYC).", "LDA search for the perfect crystal's volume, in the DFT code (4 atoms): 6 s on 8 vCPUs (AMD EPYC).", "LDA single points on r²SCAN's structures, in the DFT code (34 atoms): 166 s on 16 vCPUs (Intel Xeon).", "TASK single points on r²SCAN's structures, in the DFT code (34 atoms): 305 s on 16 vCPUs (Intel Xeon)."]}